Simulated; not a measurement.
{"formula": "IrPdB", "space_group": "Fdd2", "property": "surface energy and work function", "of": {"face": "(1 1 1)", "terminations": ["B, with Ir at 0.31 Å beneath it as cut", "Pd, with Pd at 0.10 Å and Pd at 0.35 Å beneath it as cut"]}, "method": {"name": "r²SCAN on a slab", "program": "dft", "known_error": "In our r²SCAN tests, work functions were 0.2 eV too low on average and up to 0.7 (37 faces of 16 crystals), and five elements' mean surface energies within 21% of measurement; compounds' are untested."}, "notes": ["The surface stress is rough: in our test on one face of a metal, it went from 0.8 to 1.9 N/m with the mesh and the thickness.", "The slab's two sides differ, so its energy and stress are their means, and any pair of numbers is in the order of the terminations.", "The slab is bare and stoichiometric. A learned potential (PET-OMat) chose its cut and starting positions, from which r²SCAN relaxed it, with its middle held. A reconstruction may have been missed, and no other thickness was tried.", "The values leave out spin–orbit coupling."], "caution": "Some of these results are doubtful; see the notes after them.", "structure": {"cell": {"a": 8.793, "b": 10.174, "c": 6.645}, "sites": [["Ir", "16b", 0.0121, 0.1328, 0], ["Pd", "16b", 0.0878, 0.1148, 0.5909], ["B", "16b", 0.0604, 0.236, 0.2679]], "relaxed_in": "r²SCAN", "starting_structure": "a measured one from the Crystallography Open Database", "slab": {"atoms": 36, "thickness_A": 14.1, "surface_cell": {"a": 5.51, "b": 6.08, "gamma": 109.2}}}, "values": {"mean_surface_energy_J_per_m2": 1.99, "work_function_eV": [5.15, 4.73], "mean_tensile_surface_stress_averaged_over_directions_N_per_m": 2.4, "outer_atoms_move_out_from_slab_middle_A": [{"B": -0.38}, {"Pd": -0.38}]}, "ground_state": {"method": "r²SCAN", "program": "dft", "energy_above_hull_meV_per_atom": 0, "magnetic_order": "none"}, "notes_on_the_results": {"notes": ["Relaxing moves Pd atoms by up to 1.1 Å, so the values are of a face that has rearranged, and may no longer end as it was cut.", "The cut breaks 25.3 Ir–Pd (2.78 to 3.05 Å), 9.5 Pd–B (2.26 to 2.32 Å), 6.3 Ir–B (2.11 to 2.14 Å), 6.3 Pd–Pd (2.76 to 2.80 Å) and 3.2 Ir–Ir (2.76 Å) bonds per nm², for the two new faces together."]}, "run_times": {"this_property": ["The learned potential PET-OMat, first guess at the structure, which DFT may not use (12 atoms): 10 s on 4 vCPUs (AMD EPYC).", "The learned potential PET-OMat, screening and relaxations of candidate slabs, 4 runs (at most 112 atoms): from 83 s (1 face) to 3.5 min (14 faces) on 16 vCPUs, summing to 8.8 min.", "r²SCAN relaxation in a fixed cell, 3 runs (cell with vacuum): from 55 s (36 atoms, 49 k-points, 6 steps) to 3.0 min (72 atoms, 36 k-points, 7 steps) on 16 vCPUs (AMD EPYC), summing to 5.2 min.", "r²SCAN single point, 6 runs: from 36 s (12 atoms, 1,300 k-points) to 3.3 min (72 atoms, 45 k-points, cell with vacuum) on 16 vCPUs (AMD EPYC), summing to 8.5 min.", "Together these used 6.0 vCPU-hours.", "These runs were for 3 cuts of its faces together."]}}